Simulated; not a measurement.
{"formula": "La2Ni3PdAs4", "space_group": "P-4m2", "property": "band gap", "method": {"name": "HSE06, without phonons or spin–orbit coupling", "program": "dft", "known_error": "In our tests HSE06 closed several narrow gaps, of up to 0.3 eV, and an optical one of 0.75 eV. A zero can also be false where the real crystal has a lower symmetry."}, "values": {"band_gap_eV": 0.0}, "structure": {"cell": {"a": 4.313, "c": 9.5}, "sites": [["La", "2g", 0, 0.5, 0.2524], ["Ni", "1a", 0, 0, 0], ["Ni", "2g", 0, 0.5, 0.6099], ["Pd", "1b", 0.5, 0.5, 0], ["As", "1c", 0.5, 0.5, 0.5], ["As", "1d", 0, 0, 0.5], ["As", "2g", 0, 0.5, 0.8623]], "relaxed_in": "r²SCAN", "starting_structure": "a calculated one from the Alexandria database"}, "ground_state": {"method": "r²SCAN", "program": "dft", "energy_above_hull_meV_per_atom": 19, "band_gap_eV": 0.0, "magnetic_order": "none"}, "run_times": {"this_property": ["HSE06 single point with band energies (10 atoms, 147 k-points, bands at 11 k-points): 54 s on 16 vCPUs (AMD EPYC)."]}}